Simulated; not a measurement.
{"formula": "Cs2KTlF6", "space_group": "C2/m", "property": "electric field gradients and quadrupole couplings", "method": {"name": "r²SCAN", "program": "dft", "known_error": "In our tests on 74 crystals, 83 quadrupole couplings of various elements lay typically 10% from the measured ones, and within 25% four times in five, though small ones can be far off."}, "notes": ["The gradients are for atoms at rest. Vzz is the tensor's principal value of largest size. A coupling is the size of eQVzz/h, for the isotope's tabulated quadrupole moment Q (Stone, IAEA, INDC(NDS)-0833, 2021). A site's number counts its element's sites in the structure's order.", "Spin–orbit coupling is left out, which can move the gradients at and beside Tl. In our tests it moved some heavy elements' by next to nothing, and Bi's in Bi₂Se₃ by over half.", "We haven't compared a gradient at Tl with measurement, so the known error doesn't cover it.", "The remaining notes are on the crystal's structure and ground state.", "The gap of a halide in r²SCAN is typically 25 to 35% too narrow, by our tests."], "structure": {"cell": {"a": 11.5, "b": 6.618, "c": 6.678, "beta": 125.38}, "sites": [["Cs", "4i", 0.2495, 0, 0.7488], ["K", "2a", 0, 0, 0], ["Tl", "2d", 0, 0.5, 0.5], ["F", "4i", 0.2701, 0, 0.2345], ["F", "8j", 0.0184, 0.2687, 0.2895]], "relaxed_in": "r²SCAN", "starting_structure": "a calculated one from the Alexandria database"}, "values": {"sites": {"Cs": {"Vzz_1e21_V_per_m2": -0.93, "asymmetry": 0.57, "isotope": "133Cs", "quadrupole_coupling_size_MHz": 0.077, "highest_NQR_line_MHz": 0.016}, "K": {"Vzz_1e21_V_per_m2": 0.2, "asymmetry": 0.78, "Vzz_axis": "along b", "isotope": "39K", "quadrupole_coupling_size_MHz": 0.296, "highest_NQR_line_MHz": 0.162}, "Tl": {"Vzz_1e21_V_per_m2": 0.35, "asymmetry": 0.53}, "F1": {"Vzz_1e21_V_per_m2": 8.61, "asymmetry": 0.02}, "F2": {"Vzz_1e21_V_per_m2": 8.56, "asymmetry": 0.01}}}, "ground_state": {"method": "r²SCAN", "program": "dft", "energy_above_hull_meV_per_atom": 0, "magnetic_order": "none"}, "run_times": {"this_property": ["r²SCAN single point with electric field gradients (10 atoms, 192 k-points): 19 s on 4 vCPUs (Intel Xeon)."]}}